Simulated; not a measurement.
{"formula": "Ba3Au2Zn2Sb4", "space_group": "P-3m1", "property": "electric field gradients and quadrupole couplings", "method": {"name": "r²SCAN+rVV10", "program": "dft", "known_error": "These runs use's own PAW data, which differ from the ground state's."}, "notes": ["The gradients are for atoms at rest. Vzz is the tensor's principal value of largest size. A coupling is the size of eQVzz/h, for the isotope's tabulated quadrupole moment Q (Stone, IAEA, INDC(NDS)-0833, 2021). A site's number counts its element's sites in the structure's order.", "Spin–orbit coupling is left out, which can move the gradients at and beside Au and Sb. In our tests it moved some heavy elements' by next to nothing, and Bi's in Bi₂Se₃ by over half."], "caution": "The crystal's structure or ground state is in some doubt; see the notes after the results.", "structure": {"cell": {"a": 4.702, "c": 17.201}, "sites": [["Ba", "1a", 0, 0, 0], ["Ba", "2c", 0, 0, 0.2748], ["Au", "2d", "1/3", "2/3", 0.1382], ["Zn", "2d", "1/3", "2/3", 0.5619], ["Sb", "2d", "1/3", "2/3", 0.4016], ["Sb", "2d", "1/3", "2/3", 0.8634]], "relaxed_in": "r²SCAN+rVV10", "starting_structure": "a calculated one, made by putting other elements into a structure from the Materials Project or the Crystallography Open Database and relaxing it with the learned potential PET-OMat"}, "values": {"sites": {"Ba1": {"Vzz_1e21_V_per_m2": -1.88, "asymmetry": 0.0, "isotope": "137Ba", "quadrupole_coupling_size_MHz": 10.7, "highest_NQR_line_MHz": 5.35}, "Ba2": {"Vzz_1e21_V_per_m2": -1.29, "asymmetry": 0.0, "isotope": "137Ba", "quadrupole_coupling_size_MHz": 7.34, "highest_NQR_line_MHz": 3.67}, "Au": {"Vzz_1e21_V_per_m2": 44.9, "asymmetry": 0.0, "Vzz_axis": "along c", "isotope": "197Au", "quadrupole_coupling_size_MHz": 594, "highest_NQR_line_MHz": 297}, "Zn": {"Vzz_1e21_V_per_m2": -0.6, "asymmetry": 0.0, "isotope": "67Zn", "quadrupole_coupling_size_MHz": 1.78, "highest_NQR_line_MHz": 0.533}, "Sb1": {"Vzz_1e21_V_per_m2": -11.7, "asymmetry": 0.0, "isotope": "121Sb", "quadrupole_coupling_size_MHz": 154, "highest_NQR_line_MHz": 46.2}, "Sb2": {"Vzz_1e21_V_per_m2": -23.4, "asymmetry": 0.0, "isotope": "121Sb", "quadrupole_coupling_size_MHz": 307, "highest_NQR_line_MHz": 92.0}}}, "ground_state": {"method": "r²SCAN+rVV10", "program": "dft", "energy_above_hull_meV_per_atom": 33, "magnetic_order": "none"}, "notes_on_the_results": {"notes": ["By Löwdin's projections in the DFT code, Au's d orbitals hold 9.69 electrons, and dxy + dx²−y² − (dxz + dyz)/2 − dz² is −0.04, with z along the axis of Vzz. These counts move charge from anions to cations, so they compare only between sites with like neighbours, and to about 0.03 electron. A positive imbalance makes Vzz more positive, but uneven p orbitals, which aren't counted, often outweigh it.", "The gradient at Au is less sure than the known error says. Those of linear gold(I) were 11 to 38% too small, and those of square-planar gold(III) up to 1.9 mm/s off, most of all where the measured one is near zero.", "At Ba1, Ba2, Zn, Sb1 and Sb2, a coarser mesh of k-points may change the gradient by up to a quarter, or by 0.04 × 10²¹ V/m² where it is small.", "The remaining notes are on the crystal's structure and ground state.", "The ground state's bands, in r²SCAN+rVV10, touch or overlap only slightly, and that functional can close a real gap."]}, "run_times": {"this_property": ["r²SCAN+rVV10 single point with electric field gradients (11 atoms, 784 k-points): 1.8 min on 4 vCPUs (Intel Xeon).", "r²SCAN+rVV10 single point with electric field gradients on a coarser k-mesh as a check (11 atoms, 324 k-points): 32 s on 4 vCPUs (Intel Xeon).", "r²SCAN+rVV10 single point (11 atoms, 324 k-points): 15 s on 16 vCPUs (AMD EPYC).", "Together these used 13 vCPU-minutes."]}}